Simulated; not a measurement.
{"formula": "CrCoNiGa", "space_group": "F-43m", "property": "magnetic ground state among collinear orders", "method": {"name": "r²SCAN", "program": "dft", "known_error": "On metals of V to Ni other than oxides and halides in our tests, it told rightly whether a magnet has a net moment or is an antiferromagnet in 82 of 96, made strong magnets' net moments 14% too large on average, and gave moments to 13 of 22 that have no magnetic order. Its competing phases and elements may have used any of our builds. Put on one zero, their energies agreed within 0.13 meV per atom in nine of ten, but about one magnetic run in fifty ended in another state."}, "notes": ["The moments are spins alone, and a site's is that within a sphere whose radius is about 0.4 of its atom's shortest bond.", "The polarisation is averaged over about 0.1 eV.", "Moments that are too large can reverse the polarisation's sign, as they do in iron.", "r²SCAN puts the magnetic metals Cr, Fe and Co too low in energy beside many of their compounds, so one that has been made can seem unstable, most of all where that element is among its competing phases.", "In our tests r²SCAN made most magnetic metals' net moments too large, a few by over half. A weak moment can be several times too large, and even a large one may not be real."], "caution": "Some of these results are doubtful; see the notes after them.", "values": {"magnetic_order": "ferromagnetic", "kind_of_order_is_decided_in_this_method": true, "net_moment_μB_per_formula_unit": 4.03, "magnetisation_T": 1.0, "site_moments_μB": {"Cr": 2.43, "Co": 1.17, "Ni": 0.53, "Ga": -0.06}, "spin_polarisation_at_fermi_level_percent": 88, "list_of_orders": [{"order": "parallel spins", "energy_meV_per_magnetic_atom": 0}, {"order": "spins opposed in 1/4 of the Co–Cr pairs at 2.48 Å, none of the Cr–Cr pairs at 4.05 Å and half of the Co–Co pairs at 4.05 Å", "energy_meV_per_magnetic_atom": 34}, {"order": "spins opposed in 1/4 of the Co–Cr pairs at 2.48 Å, half of the Cr–Cr pairs at 4.05 Å and none of the Co–Co pairs at 4.05 Å", "energy_meV_per_magnetic_atom": 36}, {"order": "Co opposed to Cr (spins opposed in all of the Co–Cr pairs at 2.48 Å, none of the Cr–Cr pairs at 4.05 Å and none of the Co–Co pairs at 4.05 Å) (1.6 μB on Co)", "energy_meV_per_magnetic_atom": 156}]}, "structure": {"cell": {"a": 5.733}, "sites": [["Cr", "4a", 0, 0, 0], ["Co", "4c", 0.25, 0.25, 0.25], ["Ni", "4d", 0.75, 0.75, 0.75], ["Ga", "4b", 0.5, 0.5, 0.5]], "relaxed_in": "r²SCAN", "starting_structure": "a calculated one from the Open Quantum Materials Database"}, "ground_state": {"method": "r²SCAN", "program": "dft", "energy_above_hull_meV_per_atom": 32}, "notes_on_the_results": {"notes": ["By their coarse meshes of k-points, the list's energies can be several meV off.", "This is the lowest state found from 11 collinear starts. The list's distances and energies, per Cr or Co or Ni atom, are from rougher runs with fewer k-points, on the structure relaxed from parallel spins. With the two compared states relaxed and with the full k-points, the best other state of short period (spins opposed in half of the Co–Cr pairs at 2.48 Å, 2/3 of Cr–Cr at 4.05 Å and 2/3 of Co–Co at 4.05 Å) lies 68 meV per Cr or Co or Ni atom higher. An order that turns over less often, as with two layers up and two down, or unevenly, as with one spin in four, lies closer to parallel spins, at +30 meV per Cr or Co or Ni atom with the full k-points, but isn't counted as the best other state. At least one more order whose period is longer than the shortest in its direction lies closer too, and isn't counted either. The list leaves out further states, from +77 up.", "It isn't a half-metal: the minority spin has a gap of 0.41 eV, but the Fermi level lies 0.19 eV below it."]}}